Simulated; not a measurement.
{"formula": "Ag2CrO5", "space_group": "C2/c", "property": "band gap and magnetic moments under pressure", "method": {"name": "r²SCAN, from cells of slightly less and more volume with the shape and atoms relaxed, at 0 K", "program": "dft", "known_error": "In our tests of r²SCAN on nine mostly stiff crystals without moments, the gap's dE/d ln V was on average 1.0 eV from the measured one and its dE/dP 7 meV per GPa, though a soft crystal's error per GPa can be many times that, and those tests say nothing of a magnet's slopes."}, "notes": ["The remaining notes are on the crystal's structure and ground state.", "Where the moments lie on non-metals, the gap in r²SCAN can be far narrower than a hybrid functional's.", "r²SCAN can choose the wrong magnetic order, or give one to a crystal that really has none."], "caution": "Some of these results are doubtful; see the notes after them.", "values": {"gap_slope_with_pressure_meV_per_GPa": -20.4, "gap_slope_with_log_volume_eV": 1.11, "least_direct_gap_slope_with_log_volume_eV": 0.4, "log_moment_slope_with_log_volume": 0.23, "hydrostatic_bulk_modulus_GPa": 54.5}, "structure": {"cell": {"a": 13.859, "b": 7.403, "c": 10.122, "beta": 120.09}, "sites": [["Ag", "8f", 0.0359, 0.2225, 0.4854], ["Ag", "8f", 0.1374, 0.0742, 0.8319], ["Cr", "8f", 0.17, 0.4455, 0.3025], ["O", "8f", 0.009, 0.0521, 0.8808], ["O", "8f", 0.0713, 0.4529, 0.6514], ["O", "8f", 0.1181, 0.274, 0.35], ["O", "8f", 0.226, 0.411, 0.9456], ["O", "8f", 0.2328, 0.1357, 0.7307]], "relaxed_in": "r²SCAN", "starting_structure": "a calculated one from the Alexandria database"}, "ground_state": {"method": "r²SCAN", "program": "dft", "energy_above_hull_meV_per_atom": 82, "band_gap_eV": 0.13, "magnetic_order": "antiferromagnetic"}, "notes_on_the_results": {"notes": ["With 1% less and more volume (steps of 0.01 in ln V), and the shape and atoms relaxed, in the same magnetic order, the pressure changes by +0.56 and −0.53 GPa, which is a bulk modulus of 54.5 GPa. Each 1% of volume changes a by 0.42%, b by 0.55% and c by −0.10%, and the angles too.", "The r²SCAN gap changes by −11 meV when squeezed and by +11 meV when stretched, so dE/d ln V is 1.11 eV and dE/dP is −20.4 meV per GPa.", "The least direct gap changes by −4 meV when squeezed and by +4 meV when stretched, so its dE/d ln V is 0.40 eV and its dE/dP is −7.4 meV per GPa.", "The integral of the spin density's size, which is 0.11 μB per atom, changes by −0.22% when squeezed and by +0.25% when stretched, so d ln m/d ln V is 0.23.", "A slope of under 1 eV in the volume is within the method's error, so even its sign is unsure."]}, "run_times": {"this_property": ["r²SCAN relaxation in a fixed cell, 7 runs (32 atoms, 100 k-points, spin-polarised): from 96 s (2 steps) to 5.7 min (6 steps) on 16 vCPUs (Intel Xeon), summing to 24 min.", "r²SCAN single point with band energies, 3 runs (32 atoms, 100 k-points, spin-polarised): from 2.1 min (bands at 157 k-points) to 6.0 min (bands at 158 k-points) on 16 vCPUs (Intel Xeon), summing to 11 min.", "Together these used 9.2 vCPU-hours."]}}